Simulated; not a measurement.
{"formula": "SrAl2O4", "space_group": "P2_1", "property": "relaxed structure and ground state", "method": {"name": "vdW-DF3-opt2", "program": "VASP 6.6.1", "in_general": "The crystal is relaxed with density functional theory in VASP, a plane-wave PAW code, using vdW-DF3-opt2, a nonlocal van der Waals functional, with spin. DFT starts from a learned potential's guess (PET-MAD or PET-OMat) where that lies near the starting structure, and from the starting structure too where the guess goes far. A few collinear magnetic orders are tried wherever a moment survives, and the relaxation keeps the starting symmetry unless such an order lowers it. All this is at 0 K, for perfectly ordered crystals, without zero-point energy, spin–orbit coupling or a Hubbard U. VASP gives the energies, forces and stresses, and our own optimiser moves the atoms and the cell, with the stress corrected for the finite cutoff."}, "values": {"volume_Å3_per_atom": 13.72, "density_g_per_cm3": 3.56, "formation_energy_eV_per_atom": -3.256, "band_gap_eV": 4.19, "least_direct_gap_eV": 4.26, "magnetic_order": "none"}, "structure": {"cell": {"a": 5.186, "b": 8.813, "c": 8.42, "beta": 93.6}, "sites": [["Sr", "2a", 0.1972, 0, 0.0322], ["Sr", "2a", 0.2517, 0.9922, 0.4904], ["Al", "2a", 0.1958, 0.3232, 0.3214], ["Al", "2a", 0.222, 0.3258, 0.7101], ["Al", "2a", 0.2707, 0.6552, 0.2003], ["Al", "2a", 0.2915, 0.6633, 0.8094], ["O", "2a", 0.0618, 0.2024, 0.8355], ["O", "2a", 0.1045, 0.8314, 0.7925], ["O", "2a", 0.1001, 0.5117, 0.7306], ["O", "2a", 0.1125, 0.2718, 0.5152], ["O", "2a", 0.3393, 0.5041, 0.3329], ["O", "2a", 0.358, 0.6034, 0.0085], ["O", "2a", 0.4038, 0.1765, 0.2689], ["O", "2a", 0.4362, 0.8238, 0.2642]], "relaxed_in": "vdW-DF3-opt2", "starting_structure": "a measured one from the Crystallography Open Database", "before_relaxation": {"space_group": "P2_1", "cell": {"a": 5.163, "b": 8.816, "c": 8.447, "beta": 93.42}, "sites": [["Sr", "2a", 0.202, 0, 0.0292], ["Sr", "2a", 0.2507, 0.9929, 0.4905], ["Al", "2a", 0.2025, 0.3222, 0.3191], ["Al", "2a", 0.2236, 0.3244, 0.7087], ["Al", "2a", 0.2713, 0.6535, 0.2003], ["Al", "2a", 0.2842, 0.6615, 0.8105], ["O", "2a", 0.064, 0.1959, 0.826], ["O", "2a", 0.094, 0.8239, 0.794], ["O", "2a", 0.102, 0.5089, 0.735], ["O", "2a", 0.124, 0.2739, 0.513], ["O", "2a", 0.345, 0.4999, 0.327], ["O", "2a", 0.349, 0.6049, 0.01], ["O", "2a", 0.411, 0.1769, 0.264], ["O", "2a", 0.436, 0.8189, 0.265]]}}, "measured": ["Measured at an unlisted temperature: a = 5.163 Å, b = 8.816 Å, c = 8.447 Å and β = 93.42° (Zeitschrift für anorganische und allgemeine Chemie, 1981; COD 2002284). The relaxed volume is 0.1% larger. In the measured cell, the relaxed fractional coordinates put every atom within 0.10 Å of its measured place."], "notes_on_the_results": {"notes": ["Relaxed SrAl₂O₄: space group P2_1, 28 atoms in the primitive cell, 13.72 Å³ per atom, 3.56 g/cm³", "Neighbours: Sr1 has 8 O at 2.50 to 3.18 Å [2 more O at 3.60 to 3.67 Å]. Sr2 has 7 O (6 at 2.52 to 2.71 and 1 at 3.05 Å) [1 more O at 3.49 Å]. Al1, Al2, Al3 and Al4 have 4 O at 1.75 to 1.78 Å [AlO₄ tetrahedron, angles 102 to 116°]. O1, O2 and O6 have 2 Al at 1.76 to 1.78 Å (118 to 138° apart) and 2 Sr (1 at 2.50 to 2.53 and 1 at 3.02 to 3.18 Å). O3, O4, O7 and O8 have 2 Al at 1.75 to 1.78 Å (120 to 136° apart) and 2 Sr at 2.53 to 2.73 Å. O5 has 2 Al at 1.76 Å (126° apart) and 1 Sr at 2.52 Å. The shortest Al–Al distance is 3.04 Å, Sr–Al 3.23 Å and Sr–Sr 3.85 Å.", "Formation energy: −3.256 eV per atom, from fcc Sr (space group Fm-3m), fcc Al (space group Fm-3m) and O₂ molecules.", "Magnetism: no moments survive from a start with parallel spins.", "Band gap (vdW-DF3-opt2): 4.19 eV, indirect, from the zone-boundary point k = (0.5, 0, 0) to Γ. The least direct gap is 4.26 eV, at Γ. Here k is in the reciprocal axes of the conventional cell."]}, "run_times": {"this_calculation": ["The learned potential PET-MAD, first guess at the structure, which DFT may not use (28 atoms): 14 s on 4 vCPUs (Intel Xeon).", "VASP, vdW-DF3-opt2 single point, 2 runs (28 atoms): 90 s (12 k-points, spin-polarised, light settings) and 3.7 min (54 k-points) on 32 vCPUs (AMD EPYC).", "The learned potential PET-OMat, finite-difference Hessian to precondition DFT's relaxation (28 atoms): 18 s on 4 vCPUs (AMD EPYC).", "VASP, vdW-DF3-opt2 relaxation (28 atoms, 12 k-points, 3 steps): 3.3 min on 32 vCPUs (AMD EPYC).", "VASP, vdW-DF3-opt2 single point with band energies (28 atoms, 24 k-points, bands at 97 k-points): 10 min on 32 vCPUs (AMD EPYC).", "Together these used 10 vCPU-hours."]}}